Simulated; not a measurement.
{"formula": "GeSb4S7", "space_group": "P2_1/m", "property": "point defect", "of": {"defect": "N on S's site", "site": ["S", "2e", 0.261, 0.25, 0.4617]}, "method": {"name": "r²SCAN+rVV10 supercell at one k-point, searched from several starting structures in PBEsol, corrected for its size, and set against HSE06's band edges", "program": "VASP 6.6.1, with our DFT code for the band edges and the permittivity, and pydefect 0.10.1 for the correction", "known_error": "Twenty-four acceptors' levels were 0.26 eV from measured ones on average, and mostly too deep; formation energies were 0.5 eV off for Schottky and Frenkel pairs, nearly all in halides, and a like calculation of neutral oxygen vacancies was 0.8 eV off."}, "notes": ["N₂ is taken as no richer than at 1000 K and 1 bar, and all else is at 0 K.", "Only the nearest neighbours are listed, so longer bonds may be left out.", "The remaining notes are on the crystal's structure and ground state.", "The gap in r²SCAN+rVV10 is typically 20 to 30% too narrow, by our tests."], "caution": "The crystal's structure or ground state is in some doubt; see the notes after the results.", "structure": {"cell": {"a": 11.343, "b": 3.814, "c": 13.97, "beta": 104.97}, "sites": [["Ge", "2e", 0.1377, 0.25, 0.2924], ["Sb", "2e", 0.4245, 0.25, 0.8759], ["Sb", "2e", 0.555, 0.25, 0.613], ["Sb", "2e", 0.8378, 0.25, 0.0272], ["Sb", "2e", 0.8479, 0.25, 0.4515], ["S", "2e", 0.0099, 0.25, 0.6088], ["S", "2e", 0.026, 0.25, 0.8923], ["S", "2e", 0.261, 0.25, 0.4617], ["S", "2e", 0.3926, 0.25, 0.0434], ["S", "2e", 0.5409, 0.25, 0.3172], ["S", "2e", 0.7386, 0.25, 0.7524], ["S", "2e", 0.7467, 0.25, 0.1744]], "relaxed_in": "r²SCAN+rVV10", "starting_structure": "a guess, made by putting other elements into another crystal's structure, and relaxing or resizing it with learned potentials"}, "values": {"host_band_gap_eV": 1.63, "stable_charges": [1, -1], "transition_levels": [{"charges": "+1/-1", "above_valence_band_eV": 0.52, "below_conduction_band_eV": 1.11}], "formation_energy_with_fermi_level_at_valence_band_top_eV": {"+1": 1.94, "0": 2.58, "-1": 2.98}, "formation_energy_with_fermi_level_in_mid_gap_eV": 2.16, "growth_for_these_energies": {"favours_the_defect": "most", "chemical_potentials_from_elements_at_0_K_eV": {"N": -1.03, "S": -0.53}, "in_equilibrium_with": ["the phases into which the crystal would decompose, in its place", "N₂ gas at 1000 K and 1 bar", "elemental Sb", "solid Sb₂S₃ from the Materials Project"]}, "capture_of_a_carrier": {"charge_before": 0, "captures": "electron", "zero_phonon_line_eV": 1.23, "relaxation_energy_eV": 0.51, "mean_phonon_energy_meV": 35, "huang_rhys_factor": 14.7, "classical_barrier_to_nonradiative_capture_eV": 0.25, "emission_peak_if_radiative_eV": 0.72, "emission_width_at_300_K_eV": 0.41}}, "ground_state": {"method": "r²SCAN+rVV10", "program": "our DFT code", "energy_above_hull_meV_per_atom": 25, "magnetic_order": "none"}, "notes_on_the_results": {"notes": ["Charges from +1 to −1 were calculated, in a supercell of 72 atoms whose images lie 11.3 Å apart. There, at one mean-value k-point, away from Γ, VASP relaxed eleven defect structures with PBEsol, and then, with r²SCAN+rVV10, the best at each charge that the defect held. A relaxation stops, often at its first step in the second functional, once it is predicted to gain under 4 meV more in the first or 8 meV in the second, and that gain is counted. One that runs out of steps may have up to 50 meV left. The size correction (after Kumagai and Oba) uses a static permittivity of 11 to 90 by axis. Of three sites it is on the one that is lowest at a charge of −1, by 0.19 and 0.50 eV in PBEsol. Its other charges were started only there, and on another site its levels may differ. Of the seven sites that S has, only three were calculated.", "Aligned by the mean electrostatic potential, HSE06's valence-band top lies 0.25 eV below r²SCAN+rVV10's, and its conduction-band bottom 0.16 eV above r²SCAN+rVV10's, whose gap is 1.22 eV with the supercell's settings. These values leave out spin–orbit coupling, which narrows the ground state's gap by 0.03 eV. Unless it is said below, a deep level stays put while those edges move, so its depth changes by that edge's shift.", "The level (+1/−1) takes more than one electron at once (negative U), and there the charge 0 lies 0.12 eV higher.", "At a charge of −1, it has 1 Ge at 1.99 Å and 2 Sb at 2.13 Å, where S had 1 Ge at 2.42 Å and 2 Sb at 2.72 Å, and lies 0.4 Å off the site. At a charge of +1, it has 1 Ge at 1.86 Å and 2 Sb at 2.19 Å, where S had 1 Ge at 2.42 Å and 2 Sb at 2.72 Å, and lies 0.3 Å off the site, and one Ge atom has moved 0.8 Å towards the defect's site.", "These energies put the crystal 25 meV per atom above its competing phases of other formulas, which is within the functional's error, so it is taken as level with them, which narrows the chemical potentials' range or fixes them.", "At a charge of 0 the defect can capture an electron from the conduction-band bottom, which frees 1.23 eV. The atoms then move, by 3.9 amu^½ Å in mass-weighted distance, and give 0.51 eV to phonons, so the emission peaks at 0.72 eV. Of that relaxation, 0.12 eV is the correction for the cell's size, mostly for the ions' polarisation beyond it. The motion and its forces are only those within the cell. By the forces that set off that motion, the phonons' mean energy is 35 meV, and so the Huang–Rhys factor is 15. That makes the band 0.31 eV wide at half its height in the cold, and 0.41 eV at 300 K. The two states' parabolas cross 0.25 eV up, which is the classical barrier to capture without light. Any error in HSE06's gap passes into these energies. This capture is at the level (0/−1), 0.40 eV above the valence-band top and 1.23 eV below the conduction-band bottom. That isn't among the levels above, since the state at a charge of 0 misses being stable by 0.12 eV where it comes nearest. In that state, with one unpaired electron and 35% of the atoms' spin on one Ge, it has 1 Ge at 1.91 Å and 2 Sb at 2.16 Å, where S had 1 Ge at 2.42 Å and 2 Sb at 2.72 Å, and lies 0.4 Å off the site. Stiff modes rule the phonons' mean energy, so the Huang–Rhys factor is a lower bound. In our tests in GaN, this method's emission peaks were 0.15 to 0.9 eV too low.", "The remaining notes are on the crystal's structure and ground state.", "Learned potentials relaxed some other structures of this formula and put them higher, and DFT didn't calculate them, so one may still be lower."]}, "run_times": {"this_property": ["Our DFT code, r²SCAN single point (24 atoms, 18 k-points): 16 s on 4 vCPUs (AMD EPYC).", "Our DFT code, r²SCAN single point (24 atoms, 72 k-points): 10 s on 16 vCPUs (AMD EPYC).", "Our DFT code, r²SCAN single point with band energies, 3 runs (24 atoms): from 12 s (42 k-points, bands at 4 k-points) to 15 s (18 k-points, bands at 26 k-points) on 16 vCPUs (AMD EPYC), summing to 42 s.", "Our DFT code, HSE06 single point with band energies (24 atoms, 30 k-points, bands at 4 k-points): 5.1 min on 32 vCPUs (AMD EPYC).", "Our DFT code, r²SCAN DFPT Γ-point phonons, permittivity and Born charges with their ground state (24 atoms, 42 k-points, further k-points of its own for the field's response): 3.6 min on 16 vCPUs (AMD EPYC).", "Our DFT code, r²SCAN DFPT Γ-point phonons with their ground state (24 atoms, 160 k-points): 11 min on 16 vCPUs (AMD EPYC).", "pydefect, finite-size charge corrections, 16 runs: 2 to 4 s each on 4 vCPUs, summing to 49 s.", "Its runs, timed or not, include those on the perfect crystal, and any on an element, but not those behind its hull of competing phases."]}}